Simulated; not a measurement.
{"formula": "LuFe2", "space_group": "Fd-3m", "property": "surface energy and work function", "of": {"face": "(1 1 0)", "termination": "half a plane of Fe, with LuFe at 1.27 Å beneath it as cut"}, "method": {"name": "r²SCAN on a slab", "program": "dft", "known_error": "In our r²SCAN tests on four faces of Fe and Ni, work functions were 0.25 to 1.0 eV too low, and Fe's mean surface energy matched measurement; other magnets' are untested."}, "notes": ["The slab was started in the crystal's magnetic order, and no other was tried at the face.", "The surface stress is rough: in our test on one face of a metal, it went from 0.8 to 1.9 N/m with the mesh and the thickness.", "The moments are sizes, for each element's outermost atoms, however deep those lie. Each is within a sphere whose radius is about 0.4 of its atom's shortest bond, so a change in that bond at the face changes the value by that alone.", "The cut leaves half of one plane on each side, and a face that ends in a whole plane can have very different values.", "The cut breaks 38.0 Lu–Fe (2.99 Å), 16.3 Fe–Fe (2.55 Å) and 5.4 Lu–Lu (3.12 Å) bonds per nm², for the two new faces together.", "The slab is bare and stoichiometric. A learned potential (PET-OMat) chose its cut and starting positions, from which r²SCAN relaxed it. A reconstruction may have been missed, and no other thickness was tried.", "The remaining notes are on the crystal's structure and ground state.", "r²SCAN puts the magnetic metals Cr, Fe and Co too low in energy beside many of their compounds, so one that has been made can seem unstable, most of all where that element is among its competing phases.", "r²SCAN can give a metal moments that are too large, or that the real one lacks, and can choose the wrong order."], "values": {"surface_energy_J_per_m2": 1.8, "work_function_eV": 3.68, "tensile_surface_stress_averaged_over_directions_N_per_m": 0.7, "outer_atoms_move_out_from_slab_middle_A": {"Fe": -0.21}, "moment_within_spheres_of_topmost_atoms_μB": {"Fe": 2.79, "Lu": 0.33}, "their_moment_within_spheres_in_the_crystal_μB": {"Fe": 2.51, "Lu": 0.47}}, "structure": {"origin_choice": 2, "cell": {"a": 7.214}, "sites": [["Lu", "8a", 0.125, 0.125, 0.125], ["Fe", "16d", 0.5, 0.5, 0.5]], "relaxed_in": "r²SCAN", "starting_structure": "a calculated one from the Materials Project", "slab": {"atoms": 60, "thickness_A": 12.8, "surface_cell": {"a": 7.21, "b": 10.2, "gamma": 90.0}}}, "ground_state": {"method": "r²SCAN", "program": "dft", "energy_above_hull_meV_per_atom": 5, "magnetic_order": "ferromagnetic"}, "notes_on_the_results": {"notes": ["Another cut of this face gives 1.83 J/m², as the mean of its two sides."]}, "run_times": {"this_property": ["The learned potential PET-OMat, first guess at the structure, which DFT may not use (6 atoms): 8 s on 4 vCPUs (AMD EPYC).", "The learned potential PET-OMat, screening and relaxations of candidate slabs, 3 runs (at most 96 atoms): from 58 s (1 face) to 3.5 min (7 faces) on 16 vCPUs (AMD EPYC), summing to 5.5 min.", "r²SCAN relaxation in a fixed cell, 7 runs (spin-polarised, cell with vacuum): from 47 s (18 atoms, 64 k-points, 4 steps) to 7.3 min (60 atoms, 20 k-points, 5 steps) on 16 vCPUs (AMD EPYC), summing to 22 min.", "r²SCAN single point, 11 runs (spin-polarised): from 33 s (18 atoms, 121 k-points, cell with vacuum) to 7.4 min (60 atoms, 48 k-points, cell with vacuum) on 16 vCPUs (AMD EPYC), summing to 34 min.", "r²SCAN single point, 3 runs (6 atoms, spin-polarised): from 2.1 min (1,936 k-points) to 4.0 min (2,288 k-points) on 4 vCPUs (Intel Xeon), summing to 8.2 min.", "Together these used 17 vCPU-hours.", "These runs were for 7 cuts of its faces together."]}}